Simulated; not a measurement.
{"formula": "Sr2Co2P2N", "space_group": "C2/m", "property": "electric field gradients and quadrupole couplings", "method": {"name": "r²SCAN", "program": "dft", "known_error": "In our tests on 74 crystals, none a known magnet or with a U, 83 quadrupole couplings lay typically 10% from the measured ones, but small ones can be far off, and in four salts with nearly degenerate d orbitals Fe's Mössbauer splittings were mostly 1.6 to 3 times too large."}, "notes": ["The gradients are for atoms at rest. Vzz is the tensor's principal value of largest size. A coupling is the size of eQVzz/h, for the isotope's tabulated quadrupole moment Q (Stone, IAEA, INDC(NDS)-0833, 2021).", "The gradients are those of the magnetic state, whose order, uneven filling of the orbitals or slight distortion can give a site a gradient or an asymmetry that the structure's symmetry forbids. Where it makes a site's atoms differ, the largest is given. An NQR line leaves out the hyperfine field of that order, which would split it.", "The remaining notes are on the crystal's structure and ground state.", "r²SCAN can give a metal moments that are too large, or that the real one lacks, and can choose the wrong order.", "r²SCAN puts the magnetic metals Cr, Fe and Co too low in energy beside many of their compounds, so this crystal's energy above the hull may be too high."], "caution": "Some of these results are doubtful; see the notes after them.", "structure": {"cell": {"a": 10.977, "b": 3.802, "c": 6.958, "beta": 122.97}, "sites": [["Sr", "4i", 0.4439, 0, 0.6923], ["Co", "4i", 0.1816, 0, 0.0618], ["P", "4i", 0.1949, 0, 0.7535], ["N", "2a", 0, 0, 0]], "relaxed_in": "r²SCAN", "starting_structure": "a calculated one from the Alexandria database"}, "values": {"sites": {"Sr": {"Vzz_1e21_V_per_m2": -1.4, "asymmetry": 0.56, "isotope": "87Sr", "quadrupole_coupling_size_MHz": 10.3, "highest_NQR_line_MHz": 1.68}, "Co": {"Vzz_1e21_V_per_m2": -4.11, "asymmetry": 0.65, "Vzz_axis": "at 72° to its shortest bond (to N)", "isotope": "59Co", "quadrupole_coupling_size_MHz": 41.8, "highest_NQR_line_MHz": 8.56}, "P": {"Vzz_1e21_V_per_m2": -1.5, "asymmetry": 0.88}, "N": {"Vzz_1e21_V_per_m2": 0.8, "asymmetry": 0.95, "isotope": "14N", "quadrupole_coupling_size_MHz": 0.397, "highest_NQR_line_MHz": 0.392}}}, "ground_state": {"method": "r²SCAN", "program": "dft", "energy_above_hull_meV_per_atom": 98, "magnetic_order": "antiferromagnetic"}, "notes_on_the_results": {"notes": ["By Löwdin's projections, Co's d orbitals hold 7.73 electrons, and dxy + dx²−y² − (dxz + dyz)/2 − dz² is −0.26, with z along the axis of Vzz. These counts move charge from anions to cations, so they compare only between sites with like neighbours, and to about 0.03 electron. A positive imbalance makes Vzz more positive, but uneven p orbitals, which aren't counted, often outweigh it.", "At Sr, P and N, a coarser mesh of k-points may change the gradient by up to a quarter, or by 0.04 × 10²¹ V/m² where it is small.", "Where the asymmetry is near 1, Vzz's sign and axis say little.", "The remaining notes are on the crystal's structure and ground state.", "Against the structure on which the magnetic orders were first compared, the lowest one's relaxation strains the crystal by up to 1.4%."]}, "run_times": {"this_property": ["r²SCAN single point with electric field gradients, 2 runs (14 atoms, spin-polarised): 69 s (432 k-points) and 1.9 min (960 k-points) on 16 vCPUs (AMD EPYC).", "r²SCAN single point (14 atoms, 576 k-points, spin-polarised): 96 s on 16 vCPUs (AMD EPYC).", "Together these used 74 vCPU-minutes."]}}